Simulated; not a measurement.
{"formula": "SrZrO3", "space_group": "R-3c", "property": "band gap", "method": {"name": "HSE06, without phonons or spin–orbit coupling, but for the values that name the coupling", "program": "dft"}, "notes": ["Coordinates of k are in the reciprocal axes of the conventional cell."], "values": {"band_gap_eV": 5.25, "gap_type": "indirect", "valence_top_at": "zone-boundary point k = (0, 0.5, 1)", "conduction_bottom_at": "Γ", "least_direct_gap_eV": 5.37, "least_direct_gap_at": "Γ", "band_gap_with_spin_orbit_eV": 5.24}, "structure": {"cell": {"a": 5.837, "c": 14.178}, "sites": [["Sr", "6a", 0, 0, 0.25], ["Zr", "6b", 0, 0, 0], ["O", "18e", 0.4324, 0, 0.25]], "relaxed_in": "r²SCAN", "starting_structure": "a calculated one from the Open Quantum Materials Database"}, "ground_state": {"method": "r²SCAN", "program": "dft", "energy_above_hull_meV_per_atom": 7, "band_gap_eV": 4.25, "magnetic_order": "none"}, "notes_on_the_results": {"notes": ["The gap with spin–orbit coupling is HSE06's, less the 0.01 eV that the coupling takes from the gap in r²SCAN on this structure.", "The remaining notes are on the crystal's structure and ground state.", "The crystal lies 7 meV per atom above another structure of this formula, a measured one (COD 1528398) in space group Pnma."], "on_the_method": {"known_error": "In our tests on crystals other than halides to which it gave 4 to 6 eV, HSE06 missed 14 measured band gaps by 0.4 eV on average, nearly always too narrow, and 28 edges of absorption by as much, either way."}}, "run_times": {"this_property": ["HSE06 single point with band energies (10 atoms, 50 k-points, bands at 2 k-points): 10 s on 16 vCPUs (AMD EPYC).", "r²SCAN+SOC single point with band energies (10 atoms, 4×4×4 k-mesh, with a search for the band edges over many further k-points): 8 s on 16 vCPUs (AMD EPYC).", "Together these used 4.8 vCPU-minutes.", "Of these, the runs added for a study of the band edges with spin–orbit coupling (methods run: r²SCAN+SOC) used 2.1 vCPU-minutes.", "A calculation may also rest on runs that weren't added for it."]}}